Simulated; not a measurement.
{"formula": "Y2CuAl3", "space_group": "Cm", "property": "electric field gradients and quadrupole couplings", "method": {"name": "r²SCAN", "program": "dft", "known_error": "In our tests on 74 crystals, none a known magnet or with a U, 83 quadrupole couplings lay typically 10% from the measured ones, but small ones can be far off, and in four salts with nearly degenerate d orbitals Fe's Mössbauer splittings were mostly 1.6 to 3 times too large."}, "notes": ["The gradients are for atoms at rest. Vzz is the tensor's principal value of largest size. A coupling is the size of eQVzz/h, for the isotope's tabulated quadrupole moment Q (Stone, IAEA, INDC(NDS)-0833, 2021). A site's number counts its element's sites in the structure's order.", "The gradients are those of the magnetic state, whose order, uneven filling of the orbitals or slight distortion can give a site a gradient or an asymmetry that the structure's symmetry forbids. Where it makes a site's atoms differ, the largest is given. An NQR line leaves out the hyperfine field of that order, which would split it."], "caution": "Some of these results are doubtful; see the notes after them.", "values": {"sites": {"Y1": {"Vzz_1e21_V_per_m2": -3.48, "asymmetry": 0.02}, "Y2": {"Vzz_1e21_V_per_m2": 4.24, "asymmetry": 0.91}, "Cu": {"Vzz_1e21_V_per_m2": -1.41, "asymmetry": 0.8, "Vzz_axis": "along b", "isotope": "63Cu", "quadrupole_coupling_size_MHz": 7.49, "highest_NQR_line_MHz": 4.12}, "Al1": {"Vzz_1e21_V_per_m2": -0.93, "asymmetry": 0.87, "isotope": "27Al", "quadrupole_coupling_size_MHz": 3.29, "highest_NQR_line_MHz": 0.888}, "Al2": {"Vzz_1e21_V_per_m2": 1.18, "asymmetry": 0.7, "isotope": "27Al", "quadrupole_coupling_size_MHz": 4.17, "highest_NQR_line_MHz": 1.16}, "Al3": {"Vzz_1e21_V_per_m2": 2.43, "asymmetry": 0.48, "isotope": "27Al", "quadrupole_coupling_size_MHz": 8.6, "highest_NQR_line_MHz": 2.48}}}, "structure": {"cell": {"a": 10.401, "b": 4.444, "c": 7.177, "beta": 132.79}, "sites": [["Y", "2a", 0, 0, 0], ["Y", "2a", 0.0795, 0, 0.5789], ["Cu", "2a", 0.3687, 0, 0.5592], ["Al", "2a", 0.374, 0, 0.1804], ["Al", "2a", 0.6868, 0, 0.9732], ["Al", "2a", 0.7107, 0, 0.4053]], "relaxed_in": "r²SCAN", "starting_structure": "a calculated one from the Alexandria database"}, "ground_state": {"method": "r²SCAN", "program": "dft", "energy_above_hull_meV_per_atom": 32, "magnetic_order": "ferromagnetic"}, "notes_on_the_results": {"notes": ["By Löwdin's projections, Cu's d orbitals hold 9.69 electrons, and dxy + dx²−y² − (dxz + dyz)/2 − dz² is +0.01, with z along the axis of Vzz. These counts move charge from anions to cations, so they compare only between sites with like neighbours, and to about 0.03 electron. A positive imbalance makes Vzz more positive, but uneven p orbitals, which aren't counted, often outweigh it.", "At Y1, Y2, Al1, Al2 and Al3, a coarser mesh of k-points may change the gradient by up to a quarter, or by 0.04 × 10²¹ V/m² where it is small.", "Where the asymmetry is near 1, Vzz's sign and axis say little.", "The remaining notes are on the crystal's structure and ground state.", "Learned potentials relaxed some other structures of this formula and put them higher, and DFT didn't calculate them, so one may still be lower.", "DFT often gives a metal weak moments that the real one lacks, so this one's may not be real."]}, "run_times": {"this_property": ["r²SCAN single point with electric field gradients, 2 runs (6 atoms, spin-polarised): 64 s (1,568 k-points) and 2.1 min (3,456 k-points) on 16 vCPUs (AMD EPYC).", "r²SCAN single point (6 atoms, 768 k-points, spin-polarised): 37 s on 16 vCPUs (AMD EPYC).", "Together these used 60 vCPU-minutes."]}}